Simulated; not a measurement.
{"formula": "Cs2AgF5", "space_group": "P4/mmm", "property": "band gap", "method": {"name": "HSE06, without phonons or spin–orbit coupling", "program": "dft", "known_error": "We have no test on such magnets, and in our tests on 44 magnetic insulators of 3d metals HSE06 missed the measured gap by 0.7 eV on average."}, "notes": ["The least direct gap is taken within one spin.", "The remaining notes are on the crystal's structure and ground state.", "Without a U, r²SCAN can turn an insulating oxide or halide with moments into a metal.", "r²SCAN can give a metal moments that are too large, or that the real one lacks, and can choose the wrong order."], "caution": "Some of these results are doubtful; see the notes after them.", "values": {"band_gap_eV": 1.47, "gap_type": "indirect", "valence_top_at": "Z", "conduction_bottom_at": "M", "least_direct_gap_eV": 1.88, "least_direct_gap_at": "A", "sizes_of_the_largest_moments_within_atomic_spheres_μB": {"F": 0.11}}, "structure": {"cell": {"a": 6.348, "c": 4.451}, "sites": [["Cs", "2e", 0, 0.5, 0.5], ["Ag", "1a", 0, 0, 0], ["F", "1b", 0, 0, 0.5], ["F", "4j", 0.2233, 0.2233, 0]], "relaxed_in": "r²SCAN", "starting_structure": "a calculated one, made by putting other elements into a structure from the Materials Project or the Crystallography Open Database and relaxing it with the learned potential PET-OMat"}, "ground_state": {"method": "r²SCAN", "program": "dft", "energy_above_hull_meV_per_atom": 14, "band_gap_eV": 0.0, "magnetic_order": "ferromagnetic"}, "notes_on_the_results": {"notes": ["Both edges belong to the majority spin.", "HSE06's state is the lower of two that were found with the d or f orbitals filled differently, by 24 meV per atom.", "The moments change markedly in HSE06: one on Ag is 0.00 μB, against 0.43 μB in r²SCAN.", "HSE06's run for the gap ends with other moments than the ground state's: the net moment per formula unit goes from 0.88 to 0.00 μB.", "The structure was relaxed as a metal's, since r²SCAN leaves it no gap.", "The remaining notes are on the crystal's structure and ground state.", "The crystal lies 14 meV per atom above another structure of this formula, one built by analogy with a form of Cs₂BiF₅, in space group Pna2_1."]}, "run_times": {"this_property": ["HSE06 single point with band energies, 3 runs (8 atoms, 108 k-points, spin-polarised): from 29 s (bands at 9 k-points) to 58 s (bands at 8 k-points) on 16 vCPUs (Intel Xeon), summing to 2.0 min.", "PBEsol+U single point (8 atoms, 16 k-points, spin-polarised): 7 s on 4 vCPUs (Intel Xeon).", "PBEsol+U search for the lowest filling of the orbitals (8 atoms, 16 k-points, spin-polarised, light settings): 50 s on 4 vCPUs (Intel Xeon).", "PBEsol+U single point (8 atoms, 16 k-points, spin-polarised): 9 s on 4 vCPUs (Intel Xeon).", "Together these used 36 vCPU-minutes."]}}